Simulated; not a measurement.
{"formula": "Na4CrNp3N8", "space_group": "C2/m", "property": "band gap", "method": {"name": "HSE06, without phonons or spin–orbit coupling", "program": "dft", "known_error": "We have no test on such magnets, and in our tests on four magnetic dioxides of actinides HSE06 missed the measured gap by 0.3 eV on average."}, "notes": ["Whether the gap is direct is left open, since the calculated cell is nearly 4 copies of a smaller one, whose bands it folds together.", "HSE06 can open a false gap in a magnetic chalcogenide, pnictide or intermetallic compound of V, Cr, Fe, Co or Ni that is really a metal, or make a real gap far too wide: in one of our tests three times the measured one.", "HSE06 with spin–orbit coupling isn't set up here for magnets.", "Spin–orbit coupling, which is left out, splits a partly filled f shell, and may change this gap markedly.", "The remaining notes are on the crystal's structure and ground state.", "A partly filled 5f shell has several states in r²SCAN, and a calculation can end in one that is up to 0.1 eV per atom above the lowest, with another gap and another ranking of the magnetic orders. In our tests, r²SCAN's volumes for metals with moments on uranium, plutonium or americium ran from 6% too small to 15% too large. An order of the 5f electrons can distort a crystal far more here than it really does: in our tests it strained a cubic one by 3.5%.", "The ground state's moments on neptunium are the spins alone, without the orbital moments that spin–orbit coupling brings. The real moments on neptunium, and their order, may be quite different, and in many such metals they vanish.", "DFT can miss strong correlation in the 5f bands of neptunium, so the real states at the Fermi level may be quite different.", "r²SCAN can give a metal moments that are too large, or that the real one lacks, and can choose the wrong order."], "caution": "Some of these results are doubtful; see the notes after them.", "values": {"band_gap_eV": 1.03, "gap_type": null, "least_direct_gap_eV": null, "band_gap_with_spin_orbit_eV": null}, "structure": {"cell": {"a": 11.459, "b": 6.794, "c": 6.855, "beta": 125.36}, "sites": [["Na", "2a", 0, 0, 0], ["Na", "2b", 0, 0.5, 0], ["Na", "4e", 0.25, 0.25, 0], ["Cr", "2c", 0, 0, 0.5], ["Np", "2d", 0, 0.5, 0.5], ["Np", "4f", 0.25, 0.25, 0.5], ["N", "4i", 0.2301, 0, 0.6846], ["N", "4i", 0.2826, 0, 0.3064], ["N", "8j", 0.0254, 0.247, 0.3152]], "relaxed_in": "r²SCAN", "starting_structure": "a calculated one from the Alexandria database"}, "ground_state": {"method": "r²SCAN", "program": "dft", "energy_above_hull_meV_per_atom": 63, "band_gap_eV": 0.0, "band_gap_with_spin_orbit_eV": 0.0, "magnetic_order": "ferromagnetic", "kind_of_order_is_decided_in_this_method": false}, "notes_on_the_results": {"notes": ["HSE06's state is the lower of two that were found with the d or f orbitals filled differently, by 4 meV per atom.", "The structure was relaxed as a metal's, since r²SCAN leaves it no gap.", "The remaining notes are on the crystal's structure and ground state.", "The crystal's relaxation began in space group R-3m with 16 atoms in the primitive cell, and didn't keep that symmetry.", "The magnetic order is undecided, since the lowest states are too close to rank with confidence.", "The ground state's bands, in r²SCAN, touch or overlap only slightly, and that functional can close a real gap."]}, "run_times": {"this_property": ["HSE06 single point with band energies, 2 runs (16 atoms, 4×4×4 k-mesh, bands at 3 k-points, spin-polarised): 5.9 to 31 min each on 16 vCPUs (Intel Xeon).", "PBEsol+U single point, 6 runs (16 atoms, 16 k-points, spin-polarised): 32 to 55 s each on 4 vCPUs (Intel Xeon), summing to 4.5 min.", "PBEsol+U search for the lowest filling of the orbitals (16 atoms, 16 k-points, spin-polarised, light settings): 3.7 min on 4 vCPUs (Intel Xeon).", "Together these used 10 vCPU-hours."]}}